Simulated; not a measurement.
{"series": "XPS lines: P in place of the Si on the dangling bonds in a stack of Si₄O₅N₂ on Si(001)", "what_changes": "the site. The atom with the hole differs too, as each member says", "about": "These values are gathered from the members' own records, and the series may have further members that aren't given here. A pair of members is compared in the methods that have both. The methods disagree on it if two put it in opposite orders, each by more than any stated margin, and it's otherwise too close to tell if one is within that margin. Signs are counted likewise. A percentage is null where the mean size is within the margin. Agreement between methods doesn't show that they're right.", "quantities": [{"quantity": "the added atom's P 2p₃/₂ binding energy from the valence edge of Si, in eV, with the defect in charge 0", "methods_and_checks": ["XPS binding energies by ΔSCF in VASP 6.6.1, with plane waves to 420 eV and PAW potentials, in the screened hybrid HSE06, the meta-GGA r²SCAN and the GGA PBEsol, each self-consistent. A binding energy is the total energy with one core electron taken from one atom, less the ground state's, with the atoms held. The valence electrons relax about the hole. The hole is spherical and has no spin, and the other core electrons are frozen, so there are no multiplets, spin–orbit splittings, satellites or widths. The structures were relaxed beforehand in our DFT code's HSE06. The runs have the one k-point (¼, ¼, ¼). The electron leaves the cell, and the hole's periodic images are removed by this study's own solution of Komsa and Pasquarello's model, with the layers' calculated optical permittivities. That leaves a lone hole at its nearest interface, with the thick layer on each side going on for ever, and with any layer of under 8.5 Å between them as it is. No layer has free carriers. The defect has the lowest form that a search found near its site, from starts that were built by rule or proposed by learned potentials. It's named as it was built, and its bonds show what it became. Only a few of the added and near atoms have a hole. Most near ones were picked for a bond to an added atom or for the largest change of their potential in our DFT code, so they aren't typical. Each charge has the spin that a search for lower electronic states found in our DFT code, and keeps it with the hole. Of the charges that stayed at the defect, those given are up to three that HSE06 has lowest as the Fermi level crosses the gap of Si, with the one at its top, and the neutral one of a bare O vacancy. None under −4 was tried, and those over +4 only for some impurities and added protons. The defect's own images are removed by that model too, with static permittivities, and its cell is lined up with the clean stack at the far atoms. Each binding energy is calculated as a difference from the same line in a gas, and put on an absolute scale by the measured P 2p₃/₂ at 136.87 eV in PH₃ (as given in Perry, J. Am. Chem. Soc., 97, 4899, 1975, on an old scale that is probably about 0.2 eV low). A shift uses no measured value. The valence edge of Si is its bulk's, at the layer's middle in the clean stack, in each functional's own bands, and a crystal's includes spin–orbit coupling. Its distance from this cell's last filled level is our DFT code's, with r²SCAN's for PBEsol. A measurement from the Fermi level is higher by that level's height over the edge. Against measurements, this study's HSE06 values (r²SCAN's at metals) were off on average by 0.32 eV (28.4%) in 55 shifts of atoms at interfaces or defects (with the right sign in 50 of the 51 of 0.3 eV or more), 0.33 eV (12.1%) in 16 shifts between layers (with the right sign in 16 of the 16 of 0.3 eV or more) and 0.42 eV (42% of a typical shift of 1 eV) in 38 lines counted from another element's or from a metal's Fermi level. Our marks are 25% with nine right signs in ten for each of the first two groups, and 0.5 eV for the third. By those, the first misses. Without GeO₂'s values, whose miss led us to change Ge's PAW file, the first group was 0.29 eV (26.6%) off, and the first misses. 49 more measured values have no calculated one. A measured peak's assignment to a bonding is itself often inferred, and some were measured on another shell, as Ga's and Ge's 3d. As a test of the frozen core, HSE06's shifts between gas molecules were set against all-electron ΔSCF in PySCF: P 2p was, on average over 2 shifts, 0.44 eV (8%) too large. Each value is one atom's, in one small model, and atoms of one bonding differ by a few tenths of an eV in a glass. The core is frozen but for the hole."], "members": [{"member": "a dangling bond on Si, backed by three Si (a centre of the Pb family), with P in place of the Si (built at H119 and Si112), 0.9 Å into the Si from interface 1: P237, added, with bonds to three Si", "HSE06": 128.22, "r²SCAN": 128.44, "PBEsol": 128.71}, {"member": "a dangling bond on Si, backed by three Si (a model of the Pb1 centre), with P in place of the Si (built at H122 and Si2), 0.9 Å into the Si from interface 2: P237, added, with bonds to three Si", "HSE06": 128.28, "r²SCAN": 128.49, "PBEsol": 128.76}], "agreement": {"margin": 0.1, "all methods": {"on_each_member's_sign": {"agree": 2, "disagree": 0}, "on_each_pair's_order": {"agree": 0, "disagree": 0, "too_close_to_tell": 1}}, "r²SCAN against HSE06": {"on_each_member's_sign": {"agree": 2, "disagree": 0}, "on_each_pair's_order": {"agree": 0, "disagree": 0, "too_close_to_tell": 1}, "mean_difference": 0.215, "mean_absolute_difference_as_percent_of_the_mean_size": 0.2, "mean_absolute_difference_in_changes_between_members_as_percent_of_their_mean_size": null}, "PBEsol against HSE06": {"on_each_member's_sign": {"agree": 2, "disagree": 0}, "on_each_pair's_order": {"agree": 0, "disagree": 0, "too_close_to_tell": 1}, "mean_difference": 0.485, "mean_absolute_difference_as_percent_of_the_mean_size": 0.4, "mean_absolute_difference_in_changes_between_members_as_percent_of_their_mean_size": null}}}, {"quantity": "the change that the defect makes in an atom's Si 2p binding energy, in eV, with the defect in charge 0", "methods_and_checks": ["XPS binding energies by ΔSCF in VASP 6.6.1, with plane waves to 420 eV and PAW potentials, in the screened hybrid HSE06, the meta-GGA r²SCAN and the GGA PBEsol, each self-consistent. A binding energy is the total energy with one core electron taken from one atom, less the ground state's, with the atoms held. The valence electrons relax about the hole. The hole is spherical and has no spin, and the other core electrons are frozen, so there are no multiplets, spin–orbit splittings, satellites or widths. The structures were relaxed beforehand in our DFT code's HSE06. The runs have the one k-point (¼, ¼, ¼). The electron leaves the cell, and the hole's periodic images are removed by this study's own solution of Komsa and Pasquarello's model, with the layers' calculated optical permittivities. That leaves a lone hole at its nearest interface, with the thick layer on each side going on for ever, and with any layer of under 8.5 Å between them as it is. No layer has free carriers. The defect has the lowest form that a search found near its site, from starts that were built by rule or proposed by learned potentials. It's named as it was built, and its bonds show what it became. Only a few of the added and near atoms have a hole. Most near ones were picked for a bond to an added atom or for the largest change of their potential in our DFT code, so they aren't typical. Each charge has the spin that a search for lower electronic states found in our DFT code, and keeps it with the hole. Of the charges that stayed at the defect, those given are up to three that HSE06 has lowest as the Fermi level crosses the gap of Si, with the one at its top, and the neutral one of a bare O vacancy. None under −4 was tried, and those over +4 only for some impurities and added protons. The defect's own images are removed by that model too, with static permittivities, and its cell is lined up with the clean stack at the far atoms. Each binding energy is calculated as a difference from the same line in a gas, and put on an absolute scale by the measured Si 2p at 107.3 eV in SiH₄ (as given in Ozaki, arXiv:1607.05544, 2016). A shift uses no measured value. The valence edge of Si is its bulk's, at the layer's middle in the clean stack, in each functional's own bands, and a crystal's includes spin–orbit coupling. Its distance from this cell's last filled level is our DFT code's, with r²SCAN's for PBEsol. A measurement from the Fermi level is higher by that level's height over the edge. Against measurements, this study's HSE06 values (r²SCAN's at metals) were off on average by 0.32 eV (28.4%) in 55 shifts of atoms at interfaces or defects (with the right sign in 50 of the 51 of 0.3 eV or more), 0.33 eV (12.1%) in 16 shifts between layers (with the right sign in 16 of the 16 of 0.3 eV or more) and 0.42 eV (42% of a typical shift of 1 eV) in 38 lines counted from another element's or from a metal's Fermi level. Our marks are 25% with nine right signs in ten for each of the first two groups, and 0.5 eV for the third. By those, the first misses. Without GeO₂'s values, whose miss led us to change Ge's PAW file, the first group was 0.29 eV (26.6%) off, and the first misses. 49 more measured values have no calculated one. A measured peak's assignment to a bonding is itself often inferred, and some were measured on another shell, as Ga's and Ge's 3d. Of the shifts in the first two groups, Si's 36 were 0.20 eV (10.8%) off. As a test of the frozen core, HSE06's shifts between gas molecules were set against all-electron ΔSCF in PySCF: Si 2p was, on average over 5 shifts, 0.26 eV (12%) too large. Each value is one atom's, in one small model, and atoms of one bonding differ by a few tenths of an eV in a glass. The core is frozen but for the hole."], "members": [{"member": "a dangling bond on Si, backed by three Si (a centre of the Pb family), with P in place of the Si (built at H119 and Si112), 0.9 Å into the Si from interface 1: Si104, bonded to the added P, with bonds to three Si and one P", "HSE06": 0.44, "r²SCAN": 0.44, "PBEsol": 0.4}, {"member": "a dangling bond on Si, backed by three Si (a model of the Pb1 centre), with P in place of the Si (built at H122 and Si2), 0.9 Å into the Si from interface 2: Si10, bonded to the added P, with bonds to three Si and one P", "HSE06": 0.42, "r²SCAN": 0.42, "PBEsol": 0.37}], "agreement": {"margin": 0.1, "all methods": {"on_each_member's_sign": {"agree": 2, "disagree": 0}, "on_each_pair's_order": {"agree": 0, "disagree": 0, "too_close_to_tell": 1}}, "r²SCAN against HSE06": {"on_each_member's_sign": {"agree": 2, "disagree": 0}, "on_each_pair's_order": {"agree": 0, "disagree": 0, "too_close_to_tell": 1}, "mean_difference": 0.0, "mean_absolute_difference_as_percent_of_the_mean_size": 0.0, "mean_absolute_difference_in_changes_between_members_as_percent_of_their_mean_size": null}, "PBEsol against HSE06": {"on_each_member's_sign": {"agree": 2, "disagree": 0}, "on_each_pair's_order": {"agree": 0, "disagree": 0, "too_close_to_tell": 1}, "mean_difference": -0.045, "mean_absolute_difference_as_percent_of_the_mean_size": 10.5, "mean_absolute_difference_in_changes_between_members_as_percent_of_their_mean_size": null}}}]}